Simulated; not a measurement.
{"formula": "CaLu2O4", "space_group": "Pnma", "property": "vacancy", "of": {"defect": "Ca vacancy", "charge": 0}, "method": {"name": "r²SCAN supercell, relaxed in a fixed cell", "program": "dft", "known_error": "In 25 pure metals the vacancy's energy was 0.3 eV from the measured one on average and up to 1.1 eV off, and five vacancies other than O's in compounds with a gap were 0.2 to 1.1 eV too low; no alloy or metallic compound was checked, and of magnetic compounds only two oxides, whose O vacancies were 0.3 and 0.9 eV too high."}, "notes": ["It is in a supercell of 112 atoms that repeats every 11.7 Å.", "In the compound the chemical potential of Ca is at most its element's, and wherever it is lower, the vacancy costs less by as much.", "Only the neutral defect was calculated, though in a crystal with a gap a charged one may cost less.", "The remaining notes are on the crystal's structure and ground state.", "The gap in r²SCAN is typically 20 to 30% too narrow, by our tests."], "caution": "Some of these results are doubtful; see the notes after them.", "structure": {"cell": {"a": 9.692, "b": 3.285, "c": 11.549}, "sites": [["Ca", "4c", 0.2454, 0.25, 0.1489], ["Lu", "4c", 0.0769, 0.25, 0.8895], ["Lu", "4c", 0.0786, 0.25, 0.3876], ["O", "4c", 0.0781, 0.25, 0.5801], ["O", "4c", 0.2866, 0.25, 0.8185], ["O", "4c", 0.3685, 0.25, 0.5214], ["O", "4c", 0.491, 0.25, 0.2858]], "relaxed_in": "r²SCAN", "starting_structure": "a measured one from the Crystallography Open Database"}, "values": {"formation_energy_with_its_atom_put_in_its_element_eV": 8.05, "the_same_with_no_atom_moved_eV": 10.03, "element_as": "fcc Ca (space group Fm-3m)", "change_of_net_moment_muB": 0.0}, "ground_state": {"method": "r²SCAN", "program": "dft", "energy_above_hull_meV_per_atom": 32, "magnetic_order": "none"}, "notes_on_the_results": {"notes": ["Relaxing moves the nearest atoms: 8 O by 0.11 to 0.30 Å outwards.", "The crystal's gap in r²SCAN is 4.04 eV, and the vacancy leaves 2.0 holes in the valence band or near it. Electrons or holes crowd the band of so small a cell, and an estimate of that, 0.11 eV, has been taken off the energy. Even so, the vacancy's energy can lie 0.5 eV from a lone one's.", "Many real oxides, nitrides and halides trap a hole on one or two anions beside a cation's vacancy, and a functional without exact exchange tends to spread it. So such a vacancy's empty levels may lie much deeper in the gap, and nothing here shows that it is a shallow acceptor.", "A learned potential (PET-OMat) gave DFT its first guess, and found no other low minimum by pushing the atoms around this vacancy. From the undistorted crystal, DFT reached the same energy. Four further starting structures for DFT had a new bond between two of the vacancy's anions. Those gave no clearly lower form. Also relaxed: the same site from a starting structure with bonded anions, 0.92 eV higher (its largest move is O's 0.79 Å and its shortest new contact is O–O at 1.53 Å); the same site from a starting structure with bonded anions, 1.57 eV higher (its largest move is O's 1.04 Å and its shortest new contact is O–O at 1.51 Å); the same site from a starting structure with bonded anions, 1.73 eV higher (its largest move is O's 1.38 Å and its shortest new contact is O–O at 1.50 Å); the same site from a starting structure with bonded anions, 2.02 eV higher."]}, "run_times": {"this_property": ["The learned potential PET-OMat, relaxations of a supercell with a vacancy (111 atoms, 1 defect position): 58 s on 16 vCPUs (Intel Xeon).", "r²SCAN relaxation in a fixed cell, 7 runs (4 k-points): from 56 s (111 atoms, 4 steps) to 2.0 min (111 atoms, 9 steps) on 16 vCPUs (AMD EPYC), summing to 10 min.", "r²SCAN single point, 14 runs (111 atoms): from 42 s (4 k-points) to 1.9 min (16 k-points) on 16 vCPUs (AMD EPYC), summing to 20 min.", "r²SCAN single point, 2 runs (28 atoms): 18 s (16 k-points) and 34 s (64 k-points) on 4 vCPUs (AMD EPYC).", "Together these used 8.2 vCPU-hours.", "Its runs, timed or not, include those on the perfect crystal, but not any shared ones behind its element's energy."]}}